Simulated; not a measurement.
{"material": "amorphous SiO₂/largely crystalline HfO₂ with an oxide layer of 50% Ba and 50% Tl, at 10.9×10¹⁴ cations/cm²", "family": "thinner and thicker dipole layers between amorphous silica and largely crystalline hafnia", "design": {"dopant": "Tl", "codopant": "Ba", "share": 50, "cations": 12}, "added_cations_1e14_per_cm2": {"Ba": 5.44, "Tl": 5.44}, "method": "Learned potentials made this structure. NEP89 quenched the two films, and PET-MAD relaxed them, and then, with every mass set to 25 u, melted the middle of the stack at 5000 K, held it at 3200 K for 4.5 ps, cooled it to 1400 K in 9 ps and then to 100 K, and relaxed it. r²SCAN at 500 eV (PAW, Γ point, dipole correction) then relaxed it for up to 12 steps, towards 0.12 eV/Å. Atoms tagged 0 stayed where the potentials put them, and those tagged 2 moved as one body. The undoped stacks' and crystalline oxides' values were calculated beforehand in the DFT code, with the same PAW files. A threshold shift is the vacuum step of a blank, which is the same stack with a layer of HfO₂, less this stack's. The blank's layer has as many cations as this one. What HSE06 adds to the blank is taken from a blank with eight. No cell was tested for whether bonds still join the silica to the hafnia.", "check_against_measurements": "At this dose the method failed its check. With La, Al and Y, mean shifts from the blank were 0.37 V off, where predicting no shift gives 0.29, though the three came out in the measured order. From the stack with no layer, which wasn't the check's zero, they were 0.20 V off. The measured values were interpolated or scaled from other doses, and the other elements and quantities are unchecked at this one. No measured shift was compared for Ba. No measured shift was compared for Tl.", "limits": "There is no silicon channel, gate metal or fixed charge, and the layer was put at the interface by hand. The potentials have no explicit long-range electrostatics. PET-MAD's energies favour large dipoles more than r²SCAN's do, so it probably exaggerates differences between layers. The slab's free faces can set its gap. The melt's height is fixed by an assumed volume for each oxide, which the added thickness mostly repeats.", "note": "This is one small glass. Its step scatters from glass to glass by 0.6 to 1.2 V, depending on the layer, so only the mean of many is a prediction. A state's shares are as the DFT code divides it among the atoms, and another division would give other shares.", "zero_of_the_shifts": "The blank only adds HfO₂ to HfO₂, which should shift nothing, yet its vacuum step lies 0.41 ± 0.05 V from that of the stack with no layer, for an unknown cause. So the zero of these shifts is unsure by about that much, and those from the blank were mostly more negative than the measured ones.", "threshold_shift_of_all_cells_V": {"mean": -1.543, "standard_error": 0.081, "cells": 124, "mean_from_the_stack_with_no_layer": -1.138}, "r2SCAN": {"vacuum_step_hafnia_less_silica_eV": -0.685, "slab_gap_eV": 2.713, "highest_filled_state_shares": {"O": 0.61, "Si": 0.0, "Hf": 0.04, "Tl": 0.34, "Ba": 0.01}, "lowest_empty_state_shares": {"O": 0.25, "Si": 0.01, "Hf": 0.02, "Tl": 0.64, "Ba": 0.09}, "threshold_shift_V": -1.07, "largest_force_left_eV_per_angstrom": 0.103, "dopants": {"Ba": {"effective_coordination_number": 5.91, "oxygen_bond_angstrom": 2.765, "share_of_its_oxygens_on_Si": 0.53, "share_of_its_oxygens_on_Hf": 0.47}, "Tl": {"effective_coordination_number": 2.63, "oxygen_bond_angstrom": 2.47, "share_of_its_oxygens_on_Si": 0.31, "share_of_its_oxygens_on_Hf": 0.69}}, "Si_O_Si_bridges": 44, "oxygens_on_one_Si": 8, "O_O_bonds": 0}, "structure_from_the_learned_potentials": {"cell_angstrom": [10.5, 10.5, 31.0], "elements": "O Si O Si O O O O O O Si O Si O O O O Si O Si O O O Si O O Si O O O O Si Si Si O O Si O Si O O O O O O O Si Si Si O Si O Si Si O Si O O O O Si O Si Si O O O O O O Si O O Hf O O Hf Hf Hf Hf O Hf O O Hf O Hf Hf Hf Hf O Hf O O O Hf O O Hf Hf O O O O O O O O O O O Hf Hf O O O O O Hf O Hf Hf O Hf Hf O O O Hf O O O O O O O Hf O O O O O O O O O O Tl Ba Tl O Tl O Ba Tl Ba O Ba Tl Tl Ba Ba O O O", "tags": "011100111010010010100100011001100000111000110001110100000111101111111011211212222112122221111221122112222122121211212221211211122221121111121211111111111111111111111", "positions_angstrom": [[3.092, 1.121, 7.675], [2.063, 10.058, 11.481], [5.324, 9.338, 11.821], [5.326, 2.678, 10.905], [2.183, 6.984, 5.884], [3.866, 6.94, 7.925], [1.566, 2.476, 9.423], [9.799, 8.639, 9.257], [5.243, 0.261, 14.184], [9.058, 6.115, 8.593], [4.848, 0.161, 12.645], [5.565, 9.463, 7.517], [1.804, 0.98, 8.641], [2.436, 8.443, 11.679], [3.583, 2.873, 5.861], [0.832, 9.074, 6.523], [6.588, 2.37, 9.937], [8.568, 6.41, 7.083], [1.977, 10.392, 9.845], [7.041, 9.083, 8.079], [3.903, 4.361, 8.158], [9.916, 7.187, 13.497], [1.005, 6.893, 8.196], [4.42, 4.039, 6.644], [9.868, 6.897, 6.194], [7.933, 9.321, 12.047], [2.707, 4.854, 12.855], [9.535, 0.22, 5.515], [8.294, 2.97, 8.144], [10.335, 6.535, 10.768], [3.938, 2.564, 10.125], [8.001, 0.454, 6.047], [0.483, 0.132, 6.249], [3.167, 1.306, 6.07], [6.786, 10.088, 5.309], [8.024, 4.979, 6.46], [2.712, 7.382, 12.872], [6.679, 7.05, 11.586], [6.311, 5.494, 11.076], [7.524, 7.674, 7.325], [7.779, 2.079, 5.869], [0.487, 0.898, 7.696], [6.911, 9.016, 9.678], [10.07, 4.655, 12.66], [7.997, 10.326, 7.576], [5.934, 3.531, 6.851], [3.774, 6.914, 6.28], [7.787, 3.435, 9.613], [2.594, 3.491, 10.194], [2.48, 7.906, 14.345], [7.532, 3.424, 6.793], [5.077, 6.112, 10.064], [3.947, 5.738, 9.031], [5.308, 9.598, 5.92], [4.627, 8.132, 5.569], [0.841, 7.464, 6.672], [4.285, 0.281, 5.503], [7.153, 4.888, 9.776], [3.264, 0.335, 12.272], [0.712, 0.057, 12.172], [8.693, 3.827, 12.281], [4.343, 5.45, 5.816], [10.197, 7.12, 9.235], [6.713, 8.644, 11.265], [8.622, 2.63, 13.332], [3.81, 6.118, 12.748], [2.306, 3.624, 11.838], [2.659, 5.122, 9.938], [7.482, 4.882, 12.311], [1.712, 0.873, 5.438], [10.396, 6.23, 12.324], [8.936, 3.208, 10.75], [3.783, 3.046, 23.684], [6.947, 8.301, 20.165], [10.332, 4.89, 21.653], [8.983, 8.292, 25.638], [9.485, 7.017, 18.426], [10.28, 3.041, 25.267], [2.369, 8.294, 24.166], [5.032, 3.042, 25.268], [6.504, 10.042, 23.876], [5.81, 2.826, 17.994], [10.126, 7.664, 20.314], [9.032, 6.541, 23.681], [6.526, 0.92, 20.53], [8.983, 1.294, 25.638], [10.28, 6.541, 25.266], [10.281, 10.041, 25.267], [7.617, 1.292, 24.163], [1.31, 4.534, 20.294], [7.728, 8.17, 18.226], [3.925, 2.953, 21.545], [0.032, 3.074, 16.685], [9.032, 10.04, 23.681], [3.734, 8.294, 25.642], [6.395, 4.919, 20.301], [0.033, 5.148, 18.764], [3.734, 4.798, 25.642], [2.368, 4.795, 24.167], [3.701, 6.42, 21.51], [0.266, 7.825, 17.222], [0.924, 4.792, 25.689], [3.734, 1.295, 25.641], [8.983, 4.793, 25.639], [1.255, 6.544, 23.878], [8.748, 5.654, 16.989], [9.034, 3.042, 23.68], [6.177, 8.291, 25.686], [6.434, 0.973, 18.505], [6.505, 3.041, 23.878], [7.403, 3.064, 16.785], [5.031, 10.041, 25.268], [9.063, 3.846, 17.733], [0.126, 2.624, 20.317], [6.176, 1.291, 25.689], [5.412, 9.611, 20.512], [1.254, 3.042, 23.879], [1.255, 10.044, 23.878], [7.618, 4.792, 24.163], [7.767, 4.8, 22.003], [2.367, 1.293, 24.167], [9.11, 6.507, 21.6], [2.861, 8.281, 22.017], [7.617, 8.292, 24.163], [3.585, 10.148, 21.463], [2.473, 1.3, 22.074], [5.612, 2.873, 20.118], [3.783, 10.043, 23.683], [5.031, 6.541, 25.267], [6.504, 6.541, 23.876], [3.783, 6.545, 23.682], [7.786, 8.062, 22.005], [4.962, 1.196, 21.803], [0.925, 8.292, 25.69], [4.359, 2.221, 16.863], [8.025, 10.055, 20.144], [9.074, 3.202, 21.422], [4.956, 4.736, 21.71], [2.822, 3.241, 19.866], [0.925, 1.291, 25.691], [2.497, 4.704, 22.063], [6.176, 4.791, 25.689], [5.398, 6.871, 20.438], [2.44, 10.183, 19.843], [5.336, 4.142, 11.616], [5.8, 4.844, 18.391], [7.933, 1.568, 21.902], [0.501, 9.201, 14.694], [0.661, 2.227, 13.871], [4.835, 10.226, 16.504], [5.499, 1.565, 12.064], [7.784, 8.282, 14.149], [1.548, 6.116, 12.613], [10.372, 10.203, 21.32], [8.551, 10.485, 17.738], [6.197, 2.824, 14.387], [8.102, 3.538, 19.619], [9.251, 0.226, 10.329], [2.618, 8.111, 18.411], [6.278, 6.538, 16.752], [1.966, 1.647, 18.185], [0.854, 5.73, 15.794], [7.927, 6.319, 19.943], [2.461, 6.198, 19.972], [2.515, 4.237, 14.295]]}, "structure_after_r2SCAN": {"cell_angstrom": [10.5, 10.5, 31.0], "elements": "O Si O Si O O O O O O Si O Si O O O O Si O Si O O O Si O O Si O O O O Si Si Si O O Si O Si O O O O O O O Si Si Si O Si O Si Si O Si O O O O Si O Si Si O O O O O O Si O O Hf O O Hf Hf Hf Hf O Hf O O Hf O Hf Hf Hf Hf O Hf O O O Hf O O Hf Hf O O O O O O O O O O O Hf Hf O O O O O Hf O Hf Hf O Hf Hf O O O Hf O O O O O O O Hf O O O O O O O O O O Tl Ba Tl O Tl O Ba Tl Ba O Ba Tl Tl Ba Ba O O O", "tags": "011100111010010010100100011001100000111000110001110100000111101111111011211212222112122221111221122112222122121211212221211211122221121111121211111111111111111111111", "positions_angstrom": [[3.092, 1.121, 7.675], [1.996, 9.979, 11.432], [5.243, 9.217, 11.722], [5.316, 2.618, 10.83], [2.183, 6.984, 5.884], [3.866, 6.94, 7.925], [1.552, 2.471, 9.395], [9.817, 8.604, 9.336], [5.249, 0.16, 14.057], [9.058, 6.115, 8.593], [4.797, 0.052, 12.542], [5.565, 9.463, 7.517], [1.804, 0.98, 8.641], [2.346, 8.359, 11.612], [3.583, 2.873, 5.861], [0.832, 9.074, 6.523], [6.638, 2.339, 9.938], [8.568, 6.41, 7.083], [1.977, 10.368, 9.811], [7.041, 9.083, 8.079], [3.903, 4.361, 8.158], [10.024, 7.264, 13.422], [1.005, 6.893, 8.196], [4.42, 4.039, 6.644], [9.868, 6.897, 6.194], [7.844, 9.34, 12.036], [2.846, 4.788, 12.746], [9.535, 0.22, 5.515], [8.294, 2.97, 8.144], [10.417, 6.424, 10.751], [3.946, 2.551, 10.017], [8.001, 0.454, 6.047], [0.483, 0.132, 6.249], [3.167, 1.306, 6.07], [6.786, 10.088, 5.309], [8.024, 4.979, 6.46], [2.755, 7.32, 12.788], [6.717, 6.988, 11.568], [6.312, 5.447, 11.066], [7.524, 7.674, 7.325], [7.779, 2.079, 5.869], [0.487, 0.898, 7.696], [6.921, 8.981, 9.67], [10.052, 4.654, 12.714], [7.997, 10.326, 7.576], [5.934, 3.531, 6.851], [3.774, 6.914, 6.28], [7.813, 3.433, 9.612], [2.601, 3.479, 10.131], [2.671, 7.829, 14.28], [7.532, 3.424, 6.793], [5.087, 6.086, 10.053], [3.947, 5.738, 9.031], [5.308, 9.598, 5.92], [4.627, 8.132, 5.569], [0.841, 7.464, 6.672], [4.285, 0.281, 5.503], [7.141, 4.865, 9.749], [3.199, 0.228, 12.252], [0.646, 0.002, 12.092], [8.717, 3.794, 12.266], [4.343, 5.45, 5.816], [10.216, 7.088, 9.26], [6.683, 8.574, 11.25], [8.647, 2.53, 13.226], [3.867, 6.099, 12.55], [2.321, 3.574, 11.767], [2.656, 5.12, 9.919], [7.456, 4.792, 12.288], [1.712, 0.873, 5.438], [10.452, 6.204, 12.328], [8.995, 3.245, 10.711], [3.967, 2.842, 23.315], [7.109, 8.115, 19.805], [10.506, 4.696, 21.268], [9.168, 8.088, 25.27], [9.649, 6.857, 18.092], [10.465, 2.837, 24.898], [2.553, 8.089, 23.797], [5.217, 2.837, 24.899], [6.688, 9.837, 23.507], [6.002, 2.673, 17.679], [10.307, 7.478, 19.971], [9.217, 6.336, 23.312], [6.707, 0.73, 20.179], [9.167, 1.09, 25.269], [10.464, 6.336, 24.897], [10.466, 9.836, 24.898], [7.802, 1.087, 23.794], [1.497, 4.34, 19.933], [7.903, 7.995, 17.868], [4.106, 2.757, 21.186], [0.249, 2.927, 16.351], [9.217, 9.836, 23.312], [3.919, 8.09, 25.273], [6.565, 4.756, 19.948], [0.243, 4.996, 18.39], [3.918, 4.594, 25.274], [2.552, 4.59, 23.798], [3.878, 6.223, 21.155], [0.429, 7.72, 16.897], [1.109, 4.587, 25.32], [3.918, 1.09, 25.272], [9.168, 4.589, 25.27], [1.44, 6.339, 23.509], [8.937, 5.484, 16.674], [9.218, 2.838, 23.311], [6.361, 8.086, 25.318], [6.632, 0.8, 18.149], [6.69, 2.837, 23.509], [7.587, 2.919, 16.47], [5.216, 9.836, 24.899], [9.255, 3.666, 17.398], [0.287, 2.436, 19.91], [6.36, 1.087, 25.32], [5.578, 9.43, 20.13], [1.439, 2.838, 23.51], [1.439, 9.839, 23.51], [7.803, 4.587, 23.794], [7.944, 4.608, 21.634], [2.552, 1.089, 23.798], [9.282, 6.314, 21.245], [3.04, 8.083, 21.644], [7.802, 8.088, 23.794], [3.774, 9.947, 21.105], [2.652, 1.1, 21.694], [5.8, 2.696, 19.786], [3.967, 9.838, 23.314], [5.216, 6.336, 24.898], [6.688, 6.337, 23.507], [3.968, 6.34, 23.314], [7.951, 7.859, 21.639], [5.146, 1.001, 21.452], [1.11, 8.088, 25.322], [4.56, 2.09, 16.544], [8.194, 9.855, 19.8], [9.254, 3.016, 21.051], [5.124, 4.549, 21.349], [3.006, 3.042, 19.496], [1.11, 1.087, 25.322], [2.666, 4.498, 21.691], [6.36, 4.586, 25.32], [5.569, 6.693, 20.096], [2.632, 9.973, 19.472], [5.312, 4.07, 11.574], [5.977, 4.694, 18.032], [8.12, 1.379, 21.527], [0.855, 9.164, 14.968], [0.718, 2.112, 13.74], [5.028, 10.008, 16.322], [5.422, 1.447, 11.929], [8.117, 8.588, 14.188], [1.598, 6.014, 12.676], [10.555, 10.012, 20.959], [8.729, 10.316, 17.414], [6.127, 2.736, 14.216], [8.279, 3.382, 19.264], [9.197, 0.229, 10.344], [2.849, 7.928, 18.108], [6.582, 6.3, 16.319], [2.134, 1.447, 17.833], [1.185, 5.542, 15.665], [8.111, 6.142, 19.575], [2.661, 5.99, 19.6], [2.843, 4.125, 14.179]]}, "run_times": ["melt and quench of 2 cells with the learned potential PET-MAD, 64 runs (165 atoms): 3,746 to 5,618 s each on 4 vCPUs (AMD EPYC).", "r²SCAN relaxation, 124 runs (165 atoms): 135 to 843 s each on 16 vCPUs (AMD EPYC, Intel Xeon).", "HSE06 single point, 4 runs (165 atoms): 507 to 550 s each on 16 vCPUs (AMD EPYC)."]}